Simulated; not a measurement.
{"formula": "Ti5Co", "space_group": "P6_3/mmc", "property": "magnetic ground state among collinear orders", "method": {"name": "r²SCAN", "program": "dft", "known_error": "On metals of V to Ni other than oxides and halides in our tests, it told rightly whether a magnet has a net moment or is an antiferromagnet in 82 of 96, made strong magnets' net moments 14% too large on average, and gave moments to 13 of 22 that have no magnetic order. Its competing phases and elements may have used any of our builds. Put on one zero, their energies agreed within 0.13 meV per atom in nine of ten, but about one magnetic run in fifty ended in another state."}, "notes": ["The moments are spins alone, and a site's is that within a sphere whose radius is about 0.4 of its atom's shortest bond.", "A label such as Ti1 counts that element's sites, in the structure's order.", "The polarisation is averaged over about 0.1 eV.", "Moments that are too large can reverse the polarisation's sign, as they do in iron.", "r²SCAN puts the magnetic metals Cr, Fe and Co too low in energy beside many of their compounds, so one that has been made can seem unstable, most of all where that element is among its competing phases.", "In our tests r²SCAN made most magnetic metals' net moments too large, a few by over half. A weak moment can be several times too large, and even a large one may not be real."], "caution": "Some of these results are doubtful; see the notes after them.", "values": {"magnetic_order": "ferromagnetic", "kind_of_order_is_decided_in_this_method": true, "net_moment_μB_per_formula_unit": 0.11, "magnetisation_T": 0.013, "site_moments_μB": {"Ti1": 0.07, "Ti2": -0.1, "Co": 0.39}, "spin_polarisation_at_fermi_level_percent": 0, "list_of_orders": [{"order": "parallel spins", "energy_meV_per_magnetic_atom": 0}, {"order": "no moments", "energy_meV_per_magnetic_atom": 5.3}]}, "structure": {"cell": {"a": 5.502, "c": 7.293}, "sites": [["Ti", "4f", "1/3", "2/3", 0.0706], ["Ti", "6h", 0.8313, 0.6626, 0.25], ["Co", "2a", 0, 0, 0]], "relaxed_in": "r²SCAN", "starting_structure": "a calculated one from the Open Quantum Materials Database"}, "ground_state": {"method": "r²SCAN", "program": "dft", "energy_above_hull_meV_per_atom": 100}, "notes_on_the_results": {"notes": ["By their coarse meshes of k-points, the list's energies can be several meV off.", "Another structure of this formula, one from OQMD in space group Cmcm, lies 7 meV per atom below the crystal.", "DFT often gives a metal weak moments that the real one lacks, so this one's may not be real.", "This is the lowest state found from seven collinear starts. The list's distances and energies, per Co, are from rougher runs with fewer k-points, on the structure relaxed from parallel spins. With the full k-points, and relaxed only where that promised a gain, the best other state lies 4.7 meV per Co higher."]}}